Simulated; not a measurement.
{"formula": "SbOCl", "space_group": "P2_1/c", "property": "relaxed structure and formation energy", "method": {"name": "r²SCAN", "program": "our DFT code", "known_error": "On oxides and halides in our tests, it missed measured formation enthalpies by 0.07 eV per atom and volumes by 1% on average. Its competing phases and elements may have used any of our builds. Put on one zero, their energies agreed within 0.13 meV per atom in nine of ten, but about one magnetic run in fifty ended in another state."}, "notes": ["A learned potential took the relaxation's first steps, and DFT finished it. No distortion of lower symmetry was looked for, except any that an order of spins or orbitals brings, so the crystal may be unstable against one.", "The values with spin–orbit coupling rest on a further run, with no atom moved. All the others leave it out. In our tests on six compounds, our DFT code and VASP differed by 0.01 eV per atom on average in the coupling's effect on the formation energy.", "The hull is built from a list of measured and predicted phases of these elements, in the same method. Most of those were relaxed by a learned potential and then loosely by DFT, which in a few left the potential's cell as it was.", "A label such as Sb1 counts that element's sites, in the structure's order.", "The formation energy is relative to rhombohedral Sb, O₂ molecules and Cl₂ molecules.", "The gap in r²SCAN is typically 20 to 30% too narrow, by our tests.", "With spin–orbit coupling a gap in r²SCAN is usually too narrow, so it needn't be nearer the real one than the gap without."], "caution": "Some of these results are doubtful; see the notes after them.", "structure": {"cell": {"a": 8.012, "b": 11.021, "c": 9.644, "beta": 103.63}, "sites": [["Sb", "4e", 0.0287, 0.1677, 0.2344], ["Sb", "4e", 0.2169, 0.5259, 0.0765], ["Sb", "4e", 0.4085, 0.7427, 0.4081], ["O", "4e", 0.0301, 0.067, 0.4077], ["O", "4e", 0.2159, 0.6607, 0.9441], ["O", "4e", 0.2229, 0.6593, 0.2588], ["Cl", "4e", 0.097, 0.1465, 0.867], ["Cl", "4e", 0.3806, 0.598, 0.5883], ["Cl", "4e", 0.395, 0.1089, 0.3496]], "relaxed_in": "r²SCAN", "before_relaxation": {"source": "a calculated one from the Materials Project", "space_group": "P2_1/c", "cell": {"a": 8.013, "b": 10.933, "c": 9.6, "beta": 104.26}, "sites": [["Sb", "4e", 0.0231, 0.1721, 0.2339], ["Sb", "4e", 0.2176, 0.5254, 0.0783], ["Sb", "4e", 0.4145, 0.7451, 0.4097], ["O", "4e", 0.029, 0.0689, 0.4085], ["O", "4e", 0.217, 0.6602, 0.9424], ["O", "4e", 0.2272, 0.6604, 0.2575], ["Cl", "4e", 0.0956, 0.1428, 0.8717], ["Cl", "4e", 0.3846, 0.598, 0.5886], ["Cl", "4e", 0.3941, 0.1091, 0.3478]]}}, "values": {"formation_energy_eV_per_atom": -1.289, "energy_above_hull_meV_per_atom": 0, "cohesive_energy_eV_per_atom": 3.52, "band_gap_eV": 3.59, "gap_is_direct": false, "least_direct_gap_eV": 3.62, "density_g_per_cm3": 4.17, "volume_Å3_per_atom": 22.99, "magnetic_order": "none", "formation_energy_with_spin_orbit_eV_per_atom": -1.277, "band_gap_with_spin_orbit_eV": 3.49, "least_direct_gap_with_spin_orbit_eV": 3.49, "dimensions_of_bonding": 3, "is_polar": false, "nearest_neighbours_Å": {"Sb–O": 1.96, "Sb–Cl": 2.41}, "neighbours": {"Sb1 and Sb3": "2 O at 1.97 to 2.03 Å (76 to 84° apart) and 2 Cl (1 at 2.41 and 1 at 2.95 to 2.98 Å) [distorted SbO₂Cl trigonal pyramid; more O from 2.97 Å]", "Sb2": "4 O at 1.96 to 2.28 Å and 2 Cl at 3.16 and 3.24 Å [1 more Cl at 3.70 Å]", "O1": "3 Sb (1 at 2.00, 1 at 2.07 and 1 at 2.19 Å)", "O2": "2 Sb at 1.96 and 1.97 Å (130° apart)", "O3": "3 Sb (2 at 2.03 and 1 at 2.28 Å, the nearest two 121° apart)", "Cl1 and Cl2": "1 Sb at 2.41 Å", "Cl3": "4 Sb at 2.95 to 3.24 Å"}, "shortest_distances_of_other_pairs_Å": {"Sb–Sb": 3.37}, "lowest_mixture_of_other_formulas": [{"formula": "Sb4O5Cl2", "space_group": "P2_1/c", "share_of_atoms": 0.733, "formation_energy_eV_per_atom": -1.357, "structure_is_from": "the Materials Project"}, {"formula": "SbCl3", "space_group": "Pnma", "share_of_atoms": 0.267, "formation_energy_eV_per_atom": -1.04, "structure_is_from": "the Materials Project"}], "energy_above_that_mixture_meV_per_atom": -16}, "measured": ["The measured enthalpy of formation is −1.292 eV per atom, taken here to be of the form with space group P2_1/c (quoted by OpenStax's textbook Chemistry).", "A measured enthalpy of formation is usually for about 298 K, and from the elements in their standard states. It includes zero-point motion and the heat that the compound and its elements take up from 0 K, which a calculated formation energy leaves out.", "Measured: density 4.31 g/cm³ (directly measured density).", "Measured: formation enthalpy -374 kJ/mol (single crystal, 298 K).", "Measured: formation enthalpy -379.9 kJ/mol, or -1.312 eV/atom (298 K).", "Measured: volume 22.66 Å³/atom (diffraction)."], "notes_on_the_results": {"notes": ["Through its 2 O and 2 Cl, Sb1 shares edges with 2 Sb, and corners with 3 Sb (Sb–O/Cl–Sb 118 to 171°). Through its 4 O and 2 Cl, Sb2 shares edges with 5 Sb, and corners with 3 Sb (Sb–O/Cl–Sb 88 to 171°). Through its 2 O and 2 Cl, Sb3 shares an edge with 1 Sb, and corners with 4 Sb (Sb–O/Cl–Sb 88 to 136°).", "An estimate puts this formula's other structure higher. It rests on a stored DFT result in VASP's r²SCAN+D4, shifted by a fit to the scale of our DFT code's r²SCAN. Only the shift depends on a structure that a learned potential relaxed. The nearest is in space group P4/nmm, and is estimated to lie about 60 meV per atom higher.", "The relaxed crystal is itself among the listed phases, one from the Materials Project, and the Materials Project or the COD lists a sample in its space group.", "No moments survive from a start with parallel spins.", "The band gap is indirect, from a point near k = (0.45, 0.03, 0.16) to a point near k = (0.54, 0.22, −0.28). At their nearest, the two edges' k-points lie 0.13 Å⁻¹ apart. The least direct gap lies at a point near k = (0.45, 0.14, 0.25). Here k is in the reciprocal axes of the conventional cell.", "Its band edges weren't searched for again with spin–orbit coupling, so its gap with that may be too wide."]}, "run_times": {"relaxation_and_ground_state": ["The learned potential PET-MAD, first guess at the structure, which DFT may not use (36 atoms): 11 s on 4 vCPUs (AMD EPYC).", "Our DFT code, r²SCAN single point (36 atoms, 16 k-points, spin-polarised): 16 s on 16 vCPUs (AMD EPYC).", "Our DFT code, r²SCAN single point (36 atoms, 8 k-points): 24 s on 4 vCPUs (AMD EPYC).", "Our DFT code, r²SCAN relaxation, 2 runs (36 atoms): 23 s (48 k-points, 2 steps) and 31 s (16 k-points, 9 steps) on 16 vCPUs (AMD EPYC).", "Our DFT code, r²SCAN single point with band energies, 3 runs (36 atoms, 12 k-points): from 32 s (bands at 56 k-points) to 36 s (bands at 44 k-points) on 16 vCPUs (AMD EPYC), summing to 1.7 min.", "Our DFT code, r²SCAN+SOC single point with band energies (36 atoms, 8 k-points, bands at 15 k-points): 41 s on 16 vCPUs (AMD EPYC).", "Together these used 59 vCPU-minutes."]}}